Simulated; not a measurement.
{"formula": "Sc4C2F", "space_group": "R-3m", "property": "magnetic moments under pressure", "method": {"name": "r²SCAN, from cells of slightly less and more volume with the shape and atoms relaxed, at 0 K", "program": "dft", "known_error": "In our tests of r²SCAN on three strongly magnetic metals, the net moment's fall with pressure was within 12% of the measured one in two of them, but three times too small in YFe₂, and in 29 crystals whose d ln m/d ln V was 1 or more, another meta-GGA found no magnetic order in half, and typically differed by a factor of two in the rest."}, "caution": "The crystal's structure or ground state is in some doubt; see the notes after the results.", "values": {"log_moment_slope_with_log_volume": 0.82, "hydrostatic_bulk_modulus_GPa": 93.4}, "structure": {"cell": {"a": 3.322, "c": 33.041}, "sites": [["Sc", "6c", 0, 0, 0.1213], ["Sc", "6c", 0, 0, 0.2852], ["C", "6c", 0, 0, 0.4146], ["F", "3a", 0, 0, 0]], "relaxed_in": "r²SCAN", "starting_structure": "a calculated one from the Alexandria database"}, "ground_state": {"method": "r²SCAN", "program": "dft", "energy_above_hull_meV_per_atom": 30, "magnetic_order": "antiferromagnetic"}, "notes_on_the_results": {"notes": ["With 2% less and more volume (steps of 0.02 in ln V), and the shape and atoms relaxed, in the same magnetic order, the pressure changes by +1.95 and −1.78 GPa, which is a bulk modulus of 93.4 GPa. Each 1% of volume changes a by 0.27% and c by 0.47%.", "The integral of the spin density's size, which is 0.18 μB per atom, changes by −1.60% when squeezed and by +1.69% when stretched, so d ln m/d ln V is 0.82.", "The remaining notes are on the crystal's structure and ground state.", "Only some starts reach its moments, and DFT often gives such a metal moments that the real one lacks, so this one's may not be real."]}, "run_times": {"this_property": ["r²SCAN relaxation in a fixed cell, 5 runs (14 atoms, 529 k-points, spin-polarised): from 18 s (1 step) to 40 s (4 steps) on 16 vCPUs (AMD EPYC), summing to 2.4 min."]}}